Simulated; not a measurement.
{"series": "Capture at the (-2/-3) level of defects on a site of Ge in germanium", "what_changes": "the atom that is put in", "about": "These values are gathered from the members' own records, and the series may have further members that aren't given here. A pair of members is compared in the methods that have both. The methods disagree on it if two put it in opposite orders, each by more than any stated margin, and it's otherwise too close to tell if one is within that margin. Signs are counted likewise. A percentage is null where the mean size is within the margin. Agreement between methods doesn't show that they're right.", "quantities": [{"quantity": "the level above the valence band, in eV", "methods_and_checks": ["DFT, in supercells of 120 to 224 sites, with the screened hybrid HSE06, r²SCAN with 1/ε∞ of exact exchange (DD-r²SCAN), the middle-range hybrid HISS and plain r²SCAN. Each has its own band edges and its own curves, along the line between the two charges' minima. A small v is a vacancy. HSE06's levels passed their lab check, missing 55 measured ones, mostly in Si, Ge and GaN, by 0.13 eV on average (10% of the gap), while HISS's and r²SCAN's failed it. HSE06's differences within a host missed by 0.14 eV, nearly their own mean size, its only three in oxides were about 0.4 eV too shallow, and no gate oxide or silicon nitride was checked."], "members": [{"member": "v_Ge", "note": "Its own record has further notes. It's outside the gap in r²SCAN.", "HSE06": 0.59, "DD-r²SCAN": 0.58, "HISS": 0.79, "r²SCAN": 0.48}, {"member": "Cu_Ge", "note": "It's outside the gap in r²SCAN.", "HSE06": 0.6, "DD-r²SCAN": 0.58, "HISS": 0.73, "r²SCAN": 0.49}, {"member": "Ag_Ge", "note": "It's outside the gap in DD-r²SCAN and r²SCAN.", "HSE06": 0.77, "DD-r²SCAN": 0.75, "HISS": 0.91, "r²SCAN": 0.64}], "agreement": {"margin": 0.03, "all methods": {"on_each_member's_sign": {"agree": 3, "disagree": 0}, "on_each_pair's_order": {"agree": 2, "disagree": 0, "too_close_to_tell": 1}}, "DD-r²SCAN against HSE06": {"on_each_member's_sign": {"agree": 3, "disagree": 0}, "on_each_pair's_order": {"agree": 2, "disagree": 0, "too_close_to_tell": 1}, "mean_difference": -0.0167, "mean_absolute_difference_as_percent_of_the_mean_size": 2.6, "mean_absolute_difference_in_changes_between_members_as_percent_of_their_mean_size": 5.6}, "HISS against HSE06": {"on_each_member's_sign": {"agree": 3, "disagree": 0}, "on_each_pair's_order": {"agree": 2, "disagree": 0, "too_close_to_tell": 1}, "mean_difference": 0.157, "mean_absolute_difference_as_percent_of_the_mean_size": 24.0, "mean_absolute_difference_in_changes_between_members_as_percent_of_their_mean_size": 38.9}, "r²SCAN against HSE06": {"on_each_member's_sign": {"agree": 3, "disagree": 0}, "on_each_pair's_order": {"agree": 2, "disagree": 0, "too_close_to_tell": 1}, "mean_difference": -0.117, "mean_absolute_difference_as_percent_of_the_mean_size": 17.9, "mean_absolute_difference_in_changes_between_members_as_percent_of_their_mean_size": 11.1}}}, {"quantity": "the mean of the two charges' relaxation energies, in eV", "methods_and_checks": ["DFT, in supercells of 120 to 224 sites, with the screened hybrid HSE06, r²SCAN with 1/ε∞ of exact exchange (DD-r²SCAN), the middle-range hybrid HISS and plain r²SCAN. Each has its own band edges and its own curves, along the line between the two charges' minima. A small v is a vacancy. These missed their lab check: 20 in HSE06, mostly in GaN, were too large by 0.17 eV on average (53% of their mean), as an offset and not a factor, though changes within a host were good to 28%."], "members": [{"member": "v_Ge", "note": "Its own record has further notes."}, {"member": "Cu_Ge"}, {"member": "Ag_Ge"}]}, {"quantity": "the classical barrier to capturing an electron, in eV, where the level is in the gap and the curves give one under 2.5", "methods_and_checks": ["DFT, in supercells of 120 to 224 sites, with the screened hybrid HSE06, r²SCAN with 1/ε∞ of exact exchange (DD-r²SCAN), the middle-range hybrid HISS and plain r²SCAN. Each has its own band edges and its own curves, along the line between the two charges' minima. A small v is a vacancy. These missed their lab check: half of 16 in HSE06 were 0.12 to 2.3 eV where the measured activation energy is under 0.09, so a high one doesn't show that the real capture is slow."], "members": [{"member": "v_Ge", "note": "Its own record has further notes. HSE06's, DD-r²SCAN's and HISS's rest on an extended curve.", "HSE06": 0.03, "DD-r²SCAN": 0.01}, {"member": "Cu_Ge", "HSE06": 0.03, "DD-r²SCAN": 0.01}, {"member": "Ag_Ge", "HSE06": 0.01, "HISS": 0.01}]}, {"quantity": "the classical barrier to capturing a hole, in eV, where the level is in the gap and the curves give one under 2.5", "methods_and_checks": ["DFT, in supercells of 120 to 224 sites, with the screened hybrid HSE06, r²SCAN with 1/ε∞ of exact exchange (DD-r²SCAN), the middle-range hybrid HISS and plain r²SCAN. Each has its own band edges and its own curves, along the line between the two charges' minima. A small v is a vacancy. These missed their lab check: half of 16 in HSE06 were 0.12 to 2.3 eV where the measured activation energy is under 0.09, so a high one doesn't show that the real capture is slow."], "members": [{"member": "v_Ge", "note": "Its own record has further notes. HSE06's is not found, as too few points count."}, {"member": "Cu_Ge", "note": "HSE06's, DD-r²SCAN's and HISS's rest on an extended curve."}, {"member": "Ag_Ge", "note": "HSE06's and HISS's rest on an extended curve."}]}]}